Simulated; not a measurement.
{"capacitor": "A film of polar (Pca2₁) Hf₀.₅Zr₀.₅O₂ (111), 6 cation planes thick, at the polar bulk's lattice, between Ru(0001) electrodes, with Ta in place of the metal of the electrode's first plane at the top face", "model": "It's a periodic stack at 0 K, which starts as one domain with abrupt, coherent interfaces, though the search may move their outermost anions. One slab of the electrode joins the film's top to the next image's bottom, which shorts the capacitor. The cell's area is 45.3 Å², each plane has 4 of the film's cations, and the electrodes are strained onto it. The alloy is one ordered arrangement, with the same composition in every layer, so its gap can differ from a random alloy's. Unless a change is named, the film starts stoichiometric, with each face ending in a whole plane of O, one for each outermost cation. Its polar axis is at about 55° to its normal. Polarisation is counted from the cubic fluorite's, with every O kept between its two planes of cations.", "method": "Plane-wave PAW DFT in VASP 6.6.1 at 520 eV, with 4 irreducible k-points, Gaussian smearing of 0.15 eV and no spin. For each face the learned potential PET-MAD proposed structures, from a basin-hopping search of the registry and the outermost atoms' places, at one orientation of the electrode. Where it found several low ones, they were ranked by three DFT steps each, in a film of 4 cation planes whose middle was held as in the bulk. The whole stack's atoms and its third cell vector were then relaxed in r²SCAN+rVV10, with PET-MAD proposing the steps. Every other method is a single point on that structure. A barrier is the distance from the Fermi level to the film's band edge, extrapolated to its outermost cations along the straight line of the electrostatic potential at its middle's atoms, whose slope is the field. In a polar (001) fluorite that line is fitted with a tail from each face, which falls to 31% a plane, so its field is the one that the middle would have without the faces' distortions. r²SCAN+rVV10's edges are those of a crystal that repeats the film's middle, on a Γ-centred mesh and without spin–orbit coupling. Each other method's edges are those, moved by its difference from r²SCAN+rVV10 in the bulk. r²SCAN+rVV10, PBEsol, LDA and RPBE, whose gaps are too small, are each self-consistent in the whole stack, as is TASK, whose gap is wider. The values with HSE06's edges keep r²SCAN+rVV10's potential and Fermi level in the stack. The polarisation is the Berry phase of the crystal that repeats the middle, and the displacement field adds the electrons' response to the film's field, by PBEsol's optical permittivity. A layer's offset is null where it lacks a fifth or more of the bulk's anions. A contact is a pair within 1.2 times the sum of its covalent radii, and isn't a bond where anions lie between two metals.", "known_errors": "These ideal interfaces miss our marks against measured ones, which are rough, oxidised and full of defects. Our 52 barriers with HSE06's edges are a mean of 0.6 eV (28%) off, counting three that we couldn't calculate as wholly wrong, and their changes between electrodes 0.47 eV (94%), with 71% of signs right. In GaN the Fermi level always came out too near the valence band, by up to 1.2 eV. In our own tests, HSE06 in the whole stack differed from its edges alone by a mean of 0.15 eV, and by up to 0.7 (25%). An electrode twice as thick moved two stacks' barriers by up to 0.07 eV (3%), and Quantum ESPRESSO matched VASP's PBEsol barriers to a mean of 0.01 eV (under 1%). The barriers' changes on switching also miss our mark. Eight are a mean of 0.7 eV (130%) from measured ones, which is worse than guessing no change. SrRuO₃'s screening length on BaTiO₃ is 2.1 and 3.4 times two measured ones. An electrode twice as thick moved two stacks' changes by 0.05 eV (14 and 10%). The four built-in voltages that we checked against measurements were a mean of 1.3 V (about 190%) off, and two had the wrong sign. These energies have no measured values to be checked against. Faces of nearly the same energy can have very different barriers, and the search can miss a lower one. Between HfO₂, Hf₀.₅Zr₀.₅O₂ and ZrO₂ on one electrode, beyond the usual shift between those films, 30% of the barriers differed by over 0.25 eV (14% of their mean), and the worst by 2.5 eV, which can reverse the change on switching. So such a difference may come from the face that was found, and not from the film or electrode.", "numerical_checks": {"polarised_upwards": "The relaxation took 5 DFT points, and left a largest force of 0.014 eV/Å. A single point with spin ended with no moment over 0.05 µB. A finer k-mesh moves PBEsol's barriers by up to 0.013 eV (0.3% of its gap), and the voltage across the film from -0.483 to -0.465 V (by 4%).", "polarised_downwards": "The relaxation took 5 DFT points, and left a largest force of 0.018 eV/Å. A single point with spin ended with no moment over 0.05 µB. A finer k-mesh moves PBEsol's barriers by up to 0.007 eV (0.2% of its gap), and the voltage across the film from -0.698 to -0.698 V (by 0%)."}, "the_film's_bulk": {"lattice": "stress-free", "atoms_in_its_cell": 12, "that_cell's_r²SCAN+rVV10_edges_A": [5.245, 5.035, 5.057], "angles_deg": [90.0, 90.0, 90.0], "gaps_eV": {"r²SCAN+rVV10": 4.59, "PBEsol": 4.03, "LDA": 3.97, "RPBE": 4.14, "TASK": 5.33, "HSE06": 5.75}, "the_polar_phase's_r²SCAN+rVV10_polarisation_across_the_film_uC_per_cm2": 31.9, "its_PBEsol_optical_permittivity": 5.31}, "the_electrodes": {"crystal": "hcp Ru", "face": "Ru(0001)", "r²SCAN+rVV10_bulk_a_b_c_A": [2.699, 2.699, 4.255], "principal_strains_to_fit_the_film_percent": [2.6, -0.1], "atomic_planes": 6, "atoms_in_its_first_plane": {"Ru": 7}}, "on_switching": {"about": "Each polarity has its own lowest interfaces, so these include any change in their bonding or registry, which a real electrode may not follow. The effective screening length is ε₀ times the barrier's change over the displacement field's, and is negative where that bonding outweighs the imperfect screening.", "the_bottom_electrode": {"electron_barrier_with_the_polarisation_pointing_away_less_towards_it_eV": {"r²SCAN+rVV10": -0.29, "PBEsol": -0.25, "LDA": -0.25, "RPBE": -0.25, "TASK": -0.3, "the_methods_agree_in_sign": "yes", "PBEsol_on_a_finer_k-mesh": -0.25}, "r²SCAN+rVV10_effective_screening_length_A": -0.038}, "the_top_electrode": {"electron_barrier_with_the_polarisation_pointing_away_less_towards_it_eV": {"r²SCAN+rVV10": 0.06, "PBEsol": 0.03, "LDA": 0.03, "RPBE": 0.03, "TASK": 0.09, "the_methods_agree_in_sign": "too close to tell", "PBEsol_on_a_finer_k-mesh": 0.01}, "r²SCAN+rVV10_effective_screening_length_A": 0.008}, "built-in_voltage_as_the_top's_electron_barrier_less_the_bottom's_interpolated_to_no_displacement_field_V": {"r²SCAN+rVV10": -0.62, "PBEsol": -0.56, "LDA": -0.56, "RPBE": -0.57, "TASK": -0.69, "the_methods_agree_in_sign": "yes"}, "mean_of_the_two_electron_barriers_upwards_less_downwards_eV": {"r²SCAN+rVV10": -0.17, "PBEsol": -0.14, "LDA": -0.14, "RPBE": -0.14, "TASK": -0.19, "the_methods_agree_in_sign": "yes"}, "energy_polarised_upwards_less_downwards_J_per_m2": {"r²SCAN+rVV10": 0.21, "PBEsol": 0.13, "LDA": 0.08, "RPBE": 0.29, "the_methods_agree_in_sign": "yes", "PBEsol_on_a_finer_k-mesh": 0.16}, "r²SCAN+rVV10_voltage_on_the_top_electrode_that_would_make_both_equally_stable_to_first_order_V": -0.31}, "what_the_change_does": {"about": "These are against the same capacitor with no change. The changed face was searched afresh, so they include any change in its reconstruction or registry, which can outweigh a small change's own effect.", "without_the_change": "It stays polar, with 109% of the bulk's polarisation across its middle.", "polarised_upwards": {"outcome": "It stays polar, with 81% of the bulk's polarisation across its middle, though at a face it became distorted.", "shift_of_the_top's_electron_barrier_eV": {"r²SCAN+rVV10": -0.82, "PBEsol": -0.73, "LDA": -0.72, "RPBE": -0.73, "TASK": -0.91, "the_methods_agree_in_sign": "yes"}}, "polarised_downwards": {"outcome": "It stays polar, with 127% of the bulk's polarisation across its middle.", "shift_of_the_top's_electron_barrier_eV": {"r²SCAN+rVV10": -0.55, "PBEsol": -0.51, "LDA": -0.51, "RPBE": -0.51, "TASK": -0.6, "the_methods_agree_in_sign": "yes"}}}, "polarised_upwards": {"outcome": "It stays polar, with 81% of the bulk's polarisation across its middle, though at a face it became distorted.", "between_the_outermost_cation_planes_A": 14.8, "barriers_at_the_bottom_and_top_eV": {"HSE06's edges on r²SCAN+rVV10's line-up": {"for_electrons": [2.17, 1.63], "for_holes": [3.58, 4.12]}, "r²SCAN+rVV10": {"for_electrons": [1.74, 1.2], "for_holes": [2.84, 3.38]}, "PBEsol": {"for_electrons": [1.5, 1.01], "for_holes": [2.52, 3.0]}, "LDA": {"for_electrons": [1.44, 0.97], "for_holes": [2.52, 3.0]}, "RPBE": {"for_electrons": [1.57, 1.08], "for_holes": [2.56, 3.05]}, "TASK": {"for_electrons": [2.11, 1.5], "for_holes": [3.21, 3.82]}, "PBEsol_on_a_finer_k-mesh": {"for_electrons": [1.49, 1.03], "for_holes": [2.52, 2.99]}}, "upward_field_in_the_film_MV_per_cm": {"r²SCAN+rVV10": -3.7, "PBEsol": -3.3, "LDA": -3.2, "RPBE": -3.3, "TASK": -4.1}, "r²SCAN+rVV10_in_the_middle": {"upward_polarisation_of_its_structure_at_no_field_uC_per_cm2": 25.9, "upward_displacement_field_uC_per_cm2": 24.2, "strain_across_the_film_percent": 0.2}, "r²SCAN+rVV10_cation_planes_from_the_bottom": {"height_A": [0.0, 2.97, 5.92, 8.88, 11.83, 14.8], "cations'_offset_above_their_layer's_anions_A": [0.12, 0.15, 0.14, 0.14, 0.14, 0.08], "that_offset_in_the_bulk_A": [0.17, 0.17, 0.17, 0.17, 0.17, 0.17], "states_at_the_Fermi_level_per_eV_and_cation": [0.092, 0.0054, 0.0003, 0.00032, 0.0078, 0.13], "nearest_phase_of_each_layer": ["polar upwards", "polar upwards", "polar upwards", "polar upwards", "polar upwards", "distorted"], "cations'_mean_Bader_charge_e": [2.56, 2.67, 2.67, 2.67, 2.67, 2.35]}, "r²SCAN+rVV10_interfaces": {"bottom": {"outermost_cations_to_the_electrode's_first_plane_A": 2.86, "that_plane's_buckling_A": 0.14, "outermost_non-metals'_heights_beyond_those_cations_A": {"O": [0.68, 0.76, 0.79, 0.94]}, "contacts_from_the_film_to_the_electrode": [{"pair": "O–Ru", "per_nm2": 11.0, "shortest_and_mean_A": [1.99, 2.19]}, {"pair": "Zr–Ru", "per_nm2": 17.7, "shortest_and_mean_A": [2.92, 3.4]}, {"pair": "Hf–Ru", "per_nm2": 15.5, "shortest_and_mean_A": [2.98, 3.41]}], "Bader_charge_of_the_electrode's_nearer_half_e_per_nm2": 1.19, "outermost_non-metals'_mean_Bader_charges_e": {"O": -1.25}, "search": "Of 192 structures relaxed on PET-MAD, no other was distinct and low enough to try in DFT."}, "top": {"outermost_cations_to_the_electrode's_first_plane_A": 2.74, "that_plane's_buckling_A": 0.55, "outermost_non-metals'_heights_beyond_those_cations_A": {"O": [0.18, 0.41, 1.07, 1.28]}, "contacts_from_the_film_to_the_electrode": [{"pair": "O–Ta", "per_nm2": 17.7, "shortest_and_mean_A": [2.11, 2.27]}, {"pair": "Zr–Ta", "per_nm2": 22.1, "shortest_and_mean_A": [2.94, 3.46]}, {"pair": "Hf–Ta", "per_nm2": 17.7, "shortest_and_mean_A": [2.99, 3.35]}], "Bader_charge_of_the_electrode's_nearer_half_e_per_nm2": 2.1, "outermost_non-metals'_mean_Bader_charges_e": {"O": -1.37}, "search": "PET-MAD relaxed 192 structures, and DFT tried 4. In J/m² over the chosen one they had 0.00, 0.09, 0.18, 0.11 in r²SCAN+rVV10, roughly, and 0.00, 0.06, 0.11, 0.15 on PET-MAD."}}, "r²SCAN+rVV10_structure": {"formula": "O48Hf12Zr12Ta7Ru35", "cell_A": [[-3.486, 6.227, 0.0], [-7.27, 0.0, 0.0], [0.757, 0.634, 31.08]], "only_these_atoms_are_printed": "those from 0.7 Å inside the outermost cations' planes to 3.7 Å outside", "atoms_x_y_z_A": "Ru -7.84 4.69 -2.91; Ru -5.81 2.93 -2.91; Ru -3.78 1.14 -2.89; Ru -6.31 0.36 -2.86; Ru -1.18 1.99 -2.85; Ru -3.26 3.82 -2.79; Ru -5.32 5.58 -2.77; O -7.80 4.45 -0.94; O -1.10 1.63 -0.79; O -5.67 1.10 -0.76; O -3.30 4.19 -0.68; O -5.47 5.35 -0.40; Hf -3.54 6.20 -0.09; Zr -5.20 3.20 -0.07; Zr -3.86 0.01 -0.06; Hf -8.95 3.24 0.22; O -3.54 2.02 0.57; O -5.04 5.50 14.12; Hf -6.68 4.32 14.63; Zr -3.28 4.34 14.74; Zr -1.04 1.33 14.90; Hf -4.88 1.34 14.91; O -8.60 3.62 14.98; O -6.60 0.11 15.21; O -5.02 3.49 15.87; O -2.97 1.67 16.07; Ta -8.25 4.15 17.25; Ta -10.16 6.06 17.30; Ta -5.49 4.99 17.55; Ta -6.17 2.44 17.59; Ta -3.53 3.24 17.59; Ta -4.06 0.48 17.65; Ta -1.49 1.46 17.80"}}, "polarised_downwards": {"outcome": "It stays polar, with 127% of the bulk's polarisation across its middle.", "between_the_outermost_cation_planes_A": 14.72, "barriers_at_the_bottom_and_top_eV": {"HSE06's edges on r²SCAN+rVV10's line-up": {"for_electrons": [2.45, 1.69], "for_holes": [3.28, 4.05]}, "r²SCAN+rVV10": {"for_electrons": [2.03, 1.27], "for_holes": [2.55, 3.31]}, "PBEsol": {"for_electrons": [1.75, 1.05], "for_holes": [2.27, 2.96]}, "LDA": {"for_electrons": [1.69, 0.99], "for_holes": [2.27, 2.97]}, "RPBE": {"for_electrons": [1.81, 1.11], "for_holes": [2.31, 3.01]}, "TASK": {"for_electrons": [2.41, 1.58], "for_holes": [2.9, 3.73]}, "PBEsol_on_a_finer_k-mesh": {"for_electrons": [1.74, 1.04], "for_holes": [2.27, 2.97]}}, "upward_field_in_the_film_MV_per_cm": {"r²SCAN+rVV10": -5.2, "PBEsol": -4.7, "LDA": -4.7, "RPBE": -4.8, "TASK": -5.6}, "r²SCAN+rVV10_in_the_middle": {"upward_polarisation_of_its_structure_at_no_field_uC_per_cm2": -40.7, "upward_displacement_field_uC_per_cm2": -43.1, "strain_across_the_film_percent": -0.1}, "r²SCAN+rVV10_cation_planes_from_the_bottom": {"height_A": [0.0, 2.92, 5.87, 8.81, 11.76, 14.72], "cations'_offset_above_their_layer's_anions_A": [-0.26, -0.2, -0.21, -0.2, -0.21, -0.18], "that_offset_in_the_bulk_A": [-0.17, -0.17, -0.17, -0.17, -0.17, -0.17], "states_at_the_Fermi_level_per_eV_and_cation": [0.14, 0.0069, 0.00041, 0.00026, 0.0049, 0.097], "nearest_phase_of_each_layer": ["polar downwards, but distorted", "polar downwards", "polar downwards", "polar downwards", "polar downwards", "polar downwards"], "cations'_mean_Bader_charge_e": [2.51, 2.67, 2.67, 2.67, 2.67, 2.52]}, "r²SCAN+rVV10_interfaces": {"bottom": {"outermost_cations_to_the_electrode's_first_plane_A": 2.77, "that_plane's_buckling_A": 0.15, "outermost_non-metals'_heights_beyond_those_cations_A": {"O": [-0.4, 0.63, 0.7, 0.76]}, "contacts_from_the_film_to_the_electrode": [{"pair": "O–Ru", "per_nm2": 6.6, "shortest_and_mean_A": [2.04, 2.09]}, {"pair": "Zr–Ru", "per_nm2": 17.7, "shortest_and_mean_A": [2.93, 3.38]}, {"pair": "Hf–Ru", "per_nm2": 13.3, "shortest_and_mean_A": [2.95, 3.26]}], "Bader_charge_of_the_electrode's_nearer_half_e_per_nm2": -0.88, "outermost_non-metals'_mean_Bader_charges_e": {"O": -1.27}, "search": "PET-MAD relaxed 192 structures, and DFT tried 4. In J/m² over the chosen one they had 0.00, 0.05, 0.06, 0.30 in r²SCAN+rVV10, roughly, and 0.00, 0.02, 0.09, 0.31 on PET-MAD."}, "top": {"outermost_cations_to_the_electrode's_first_plane_A": 3.04, "that_plane's_buckling_A": 0.97, "outermost_non-metals'_heights_beyond_those_cations_A": {"O": [0.72, 0.76, 0.8, 1.08]}, "contacts_from_the_film_to_the_electrode": [{"pair": "O–Ta", "per_nm2": 11.0, "shortest_and_mean_A": [1.97, 2.09]}, {"pair": "Zr–Ta", "per_nm2": 17.7, "shortest_and_mean_A": [3.1, 3.53]}, {"pair": "Hf–Ta", "per_nm2": 17.7, "shortest_and_mean_A": [3.33, 3.52]}], "Bader_charge_of_the_electrode's_nearer_half_e_per_nm2": 2.96, "outermost_non-metals'_mean_Bader_charges_e": {"O": -1.33}, "search": "PET-MAD relaxed 192 structures, and DFT tried 4. In J/m² over the chosen one they had 0.06, 0.00, 0.05, 0.09 in r²SCAN+rVV10, roughly, and -0.01, 0.00, 0.01, 0.02 on PET-MAD."}}, "r²SCAN+rVV10_structure": {"formula": "O48Hf12Zr12Ru35Ta7", "cell_A": [[-3.486, 6.227, 0.0], [-7.27, 0.0, 0.0], [1.26, -0.599, 31.285]], "only_these_atoms_are_printed": "those from 0.7 Å inside the outermost cations' planes to 3.7 Å outside", "atoms_x_y_z_A": "Ru -8.24 2.14 -2.84; Ru -6.13 0.37 -2.80; Ru -5.56 2.97 -2.79; Ru -2.94 3.86 -2.77; Ru -3.49 1.27 -2.75; Ru -7.67 4.81 -2.73; Ru -4.87 5.79 -2.68; O -5.74 2.83 -0.76; O -7.83 4.47 -0.70; O -4.27 6.10 -0.63; Hf -5.90 4.84 -0.08; Zr -9.73 4.91 -0.06; Zr -7.56 1.96 0.01; Hf -4.06 1.94 0.13; O -2.17 2.67 0.40; O -5.77 0.72 0.57; O -7.30 4.26 14.15; Hf -1.82 3.02 14.49; Zr -5.59 3.07 14.62; Zr -6.92 6.22 14.84; Hf -7.28 0.09 14.91; O -5.27 1.00 15.26; O -5.07 4.98 15.44; O -7.47 2.15 15.47; O -9.61 4.70 15.52; O -2.83 1.77 15.79; Ta -5.31 1.27 17.41; Ta -4.91 4.16 17.44; Ta -7.36 2.90 17.47; Ta -9.45 4.73 17.53; Ta -2.80 2.11 17.73; Ta -6.97 5.62 18.30; Ta -0.57 0.36 18.39"}}, "notes_on_the_results": {"doubts": ["With the film polarised downwards, the top electrode's plane 1, counted from the film, rearranged, with atoms 0.4 Å (rms) from its crystal's sites."]}, "run_times": ["r²SCAN+rVV10 relaxation of the film's bulk crystal in VASP (12 atoms): 830 s on 32 vCPUs (AMD EPYC).", "r²SCAN+rVV10, PBEsol, LDA, RPBE, TASK band edges of the film's bulk crystal in VASP (12 atoms): 117 s on 32 vCPUs (AMD EPYC).", "HSE06 band edges of the film's bulk crystal in VASP (12 atoms): 3,415 s on 32 vCPUs (AMD EPYC).", "r²SCAN+rVV10 Berry phases and PBEsol optical permittivity of the film's bulk crystal in VASP (12 atoms): 938 s on 32 vCPUs (AMD EPYC).", "r²SCAN+rVV10 relaxation of an electrode's bulk crystal in VASP (2 atoms): 217 s on 16 vCPUs (AMD EPYC).", "search for an interface's structure with the learned potential PET-MAD, 4 runs (78 atoms): 294 to 439 s each on 32 vCPUs (AMD EPYC, Intel Xeon).", "first relaxation of a capacitor with the learned potential PET-MAD, 15 runs (90 to 114 atoms): 12 to 27 s each on 8 vCPUs (AMD EPYC, Intel Xeon).", "r²SCAN+rVV10 relaxation of a capacitor in VASP, with steps from PET-MAD, 15 runs (90 to 114 atoms): 1,007 to 2,769 s each on 32 vCPUs (AMD EPYC, Intel Xeon).", "r²SCAN+rVV10 single point of a capacitor in VASP, with Bader charges by critic2, 3 runs (114 atoms): 701 to 1,323 s each on 32 vCPUs (AMD EPYC, Intel Xeon).", "PBEsol, LDA, RPBE single points of a capacitor in VASP, 3 runs (114 atoms): 815 to 1,619 s each on 32 vCPUs (AMD EPYC, Intel Xeon).", "PBEsol single point of a capacitor in VASP, 3 runs (114 atoms): 753 to 1,480 s each on 32 vCPUs (AMD EPYC, Intel Xeon).", "r²SCAN+rVV10 single point of a capacitor with spin in VASP, 3 runs (114 atoms): 1,820 to 2,589 s each on 32 vCPUs (AMD EPYC, Intel Xeon).", "TASK single point of a capacitor in VASP, 3 runs (114 atoms): 727 to 1,071 s each on 32 vCPUs (Intel Xeon).", "r²SCAN+rVV10 band edges and Berry phase of a crystal that repeats the film's middle in VASP, 3 runs (12 atoms): 73 to 117 s each on 32 vCPUs (AMD EPYC, Intel Xeon)."]}